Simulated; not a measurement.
{"formula": "NaInSe2", "space_group": "R-3m", "property": "Seebeck coefficient against doping and temperature", "of": {"carriers": "electrons"}, "method": {"name": "Boltzmann equation at a constant relaxation time, on HSE06's bands with spin–orbit coupling, as our own script fitted them to its levels and r²SCAN's", "program": "The DFT code and BoltzTraP2 26.3.1", "known_error": "In our only tests with gaps over 1 eV in r²SCAN, on three oxides and TiCoSb, whose gaps reach 2.2 eV, it fell short of all 14 measured coefficients, typically by a third."}, "notes": ["BoltzTraP2 interpolated the bands from 437 k-points that symmetry leaves distinct, and misses further points near the edges by about 1 meV.", "Each mass is that of one parabolic band with as many electrons and the same conductivity or Seebeck coefficient.", "The values without an axis are for grains of all orientations side by side.", "While one sign of carrier conducts, the coefficient depends on how the relaxation time changes with energy, and not on its length. The second set of values has scattering in proportion to the density of states, which in doped crystals missed measurements by more, nearly always falling short, and sometimes had the wrong sign.", "The highest power factor is sought among the dopings of 10¹⁷ to 10²¹ per cm³ that give the coefficient the carriers' own sign, and leave the Fermi level within 0.5 eV of the gap.", "Doping only moves the Fermi level in the static crystal's bands, which is crude at 10²¹ per cm³. Phonon drag and polarons are left out, and whether the crystal can be so doped or so heated isn't calculated.", "The remaining notes are on the crystal's structure and ground state.", "The gap in r²SCAN is typically 20 to 30% too narrow, by our tests."], "caution": "Some of these results are doubtful; see the notes after them.", "structure": {"cell": {"a": 3.997, "c": 20.886}, "sites": [["Na", "3a", 0, 0, 0], ["In", "3b", 0, 0, 0.5], ["Se", "6c", 0, 0, 0.2405]], "relaxed_in": "r²SCAN", "starting_structure": "a measured one from the Crystallography Open Database"}, "values": {"net_doping_per_cm3": [1e+18, 1e+19, 1e+20, 1e+21], "seebeck_coefficient_microvolt_per_K": {"300 K": [-459, -265, -102, -26], "600 K": [-554, -357, -174, -53], "900 K": [-610, -413, -223, -77]}, "seebeck_coefficient_with_scattering_by_density_of_states_microvolt_per_K": {"300 K": [-408, -217, -68, -11], "600 K": [-500, -304, -127, -22], "900 K": [-553, -356, -170, -36]}, "seebeck_coefficient_by_axis_microvolt_per_K": {"a": {"300 K": [-460, -265, -103, -27], "600 K": [-554, -358, -174, -54], "900 K": [-611, -414, -224, -80]}, "c": {"300 K": [-458, -264, -101, -24], "600 K": [-552, -355, -171, -46], "900 K": [-606, -408, -218, -67]}}, "conductivity_over_relaxation_time_1e18_per_ohm_m_s": {"300 K": [0.081, 0.81, 7.9, 70], "600 K": [0.079, 0.79, 7.7, 69], "900 K": [0.077, 0.77, 7.6, 67]}, "conductivity_over_relaxation_time_by_axis_1e18_per_ohm_m_s": {"a": {"300 K": [0.092, 0.92, 9.0, 81], "600 K": [0.09, 0.9, 8.9, 80], "900 K": [0.088, 0.88, 8.7, 79]}, "c": {"300 K": [0.059, 0.58, 5.7, 47], "600 K": [0.057, 0.56, 5.5, 46], "900 K": [0.054, 0.54, 5.3, 44]}}, "undoped_seebeck_coefficient_microvolt_per_K": {"900 K": -515}, "undoped_seebeck_coefficient_with_scattering_by_density_of_states_microvolt_per_K": {"900 K": -982}, "undoped_seebeck_coefficient_by_axis_microvolt_per_K": {"a": {"900 K": -417}, "c": {"900 K": -930}}, "undoped_conductivity_over_relaxation_time_1e18_per_ohm_m_s": {"900 K": 0.00028}, "undoped_conductivity_over_relaxation_time_by_axis_1e18_per_ohm_m_s": {"a": {"900 K": 0.00033}, "c": {"900 K": 0.00016}}, "undoped_carriers_of_each_sign_per_cm3": {"900 K": 2700000000000000.0}, "fermi_level_above_the_conduction_band_bottom_eV": {"300 K": [-0.07, -0.01, 0.09, 0.41], "600 K": [-0.2, -0.08, 0.07, 0.41], "900 K": [-0.35, -0.17, 0.03, 0.39]}, "conductivity_mass_in_electron_masses": {"300 K": [0.35, 0.35, 0.36, 0.4], "600 K": [0.36, 0.36, 0.36, 0.41], "900 K": [0.37, 0.37, 0.37, 0.42]}, "seebeck_mass_in_electron_masses": {"300 K": [0.77, 0.77, 0.8, 0.88], "600 K": [0.8, 0.8, 0.82, 0.89], "900 K": [0.82, 0.82, 0.84, 0.89]}, "highest_power_factor_over_relaxation_time_1e10_W_per_m_K2_s": {"300 K": 8.3, "600 K": 25, "900 K": 46}, "doping_at_that_power_factor_per_cm3": {"300 K": 7e+19, "600 K": 2e+20, "900 K": 4e+20}, "seebeck_coefficient_at_that_power_factor_microvolt_per_K": {"300 K": -124, "600 K": -125, "900 K": -130}, "gap_of_these_bands_eV": 1.79}, "ground_state": {"method": "r²SCAN", "program": "dft", "energy_above_hull_meV_per_atom": 0, "magnetic_order": "none"}, "notes_on_the_results": {"notes": ["The bands are r²SCAN's, corrected by a fit to HSE06's own levels at 57 k-points. Near the edges the fit misses a point that is left out of it by about 2 meV, on average.", "The bands have a gap of 1.79 eV, against a gap of 1.45 eV in r²SCAN with spin–orbit coupling.", "Within 0.3 eV of their bottom, the conduction bands have minima at the zone-boundary point k = (0, 0.5, 1) (3 valleys) and at Γ (one valley, 0.12 eV higher). Here k is in the reciprocal axes of the conventional cell. Valleys with a barrier of under 15 meV between them count as one.", "The undoped values hang on the gap, and the coefficient above all on the assumption that electrons and holes have the same relaxation time. At 900 K they hold only for a perfect crystal, since a real one's defects can outnumber so few carriers. At 900 K the coefficient can be tens of μV/K off, since the sums count no state over 18 kT from the Fermi level. At 300 and 600 K the gap is too wide for the sums to give them."]}, "run_times": {"this_property": ["r²SCAN+SOC single point with band energies, 4 runs (4 atoms, 108 k-points): from 7 s (bands at 1 k-point) to 18 s (bands at 50 k-points) on 4 vCPUs (Intel Xeon), summing to 46 s.", "r²SCAN+SOC single point with band energies, 3 runs (4 atoms, 108 k-points): from 12 s (bands at 128 k-points) to 22 s (bands at 173 k-points) on 16 vCPUs (Intel Xeon), summing to 53 s.", "Gaussian-process model of a hybrid's correction to the bands, 3 runs: 2 s each on 4 vCPUs (AMD EPYC), summing to 6 s.", "HSE06+SOC single point with band energies, 2 runs (4 atoms, 81 k-points, light settings): 42 s (bands at 25 k-points) and 49 s (bands at 20 k-points) on 16 vCPUs.", "BoltzTraP2, band interpolation and Boltzmann transport (4 atoms, 6 bands, 437 irreducible k-points): 7 s on 4 vCPUs (AMD EPYC).", "BoltzTraP2, band interpolation and search for valleys (4 atoms, 6 bands, 437 irreducible k-points): 5 s on 4 vCPUs (AMD EPYC).", "Together these used 43 vCPU-minutes."]}}